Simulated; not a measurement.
{"formula": "Ca3Cu11", "space_group": "Immm", "property": "Bader charges", "method": {"name": "r²SCAN, with Bader's analysis of the density", "program": "our DFT code", "known_error": "In our tests on over 100 crystals, our DFT code's and VASP's mean charges of an element differed by 0.01 e in the median, and by about 0.3 e at most, in perchlorates, where our DFT code's match a calculation with all the electrons."}, "notes": ["Sites are numbered by element in the order of the structure's list, and are given only where an element's atoms differ by 0.05 e or more.", "A Bader charge is not an oxidation state: in a salt it's usually smaller, and in an alloy it also counts how the atoms share the space.", "Our own script averages the atoms' charges, and gives any maximum of the density on a bond between two like atoms of a non-metal or metalloid to those atoms.", "Electrons between the atoms, as in an electride, count as an atom's unless the density has a maximum there."], "caution": "The crystal's structure or ground state is in some doubt; see the notes after the results.", "structure": {"cell": {"a": 4.072, "b": 9.31, "c": 12.145}, "sites": [["Ca", "2a", 0, 0, 0], ["Ca", "4i", 0, 0, 0.3067], ["Cu", "2d", 0.5, 0, 0.5], ["Cu", "4h", 0, 0.2122, 0.5], ["Cu", "8l", 0, 0.2787, 0.107], ["Cu", "8l", 0, 0.3077, 0.3063]], "relaxed_in": "r²SCAN", "starting_structure": "a calculated one from the Alexandria database"}, "values": {"mean_charges_e": {"Ca": 1.38, "Cu": -0.38}, "charges_of_unlike_sites_e": {"Cu1": -0.28, "Cu2": -0.27, "Cu3": -0.38, "Cu4": -0.45}, "mean_basin_volumes_Å3": {"Ca": 14.2, "Cu": 17.1}}, "ground_state": {"method": "r²SCAN", "program": "our DFT code", "energy_above_hull_meV_per_atom": 61, "magnetic_order": "none"}, "notes_on_the_results": {"notes": ["The remaining notes are on the crystal's structure and ground state.", "The crystal's relaxation moved far from the starting structure."]}, "run_times": {"this_property": ["Our DFT code, r²SCAN single point with Bader charges (14 atoms, 384 k-points): 25 s on 16 vCPUs (Intel Xeon)."]}}